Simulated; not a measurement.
{"formula": "LiYCdBr6", "space_group": "P-31c", "property": "spin–orbit splittings at the band edges", "method": {"name": "r²SCAN with spin–orbit coupling", "program": "dft", "known_error": "In our tests on 11 semiconductors with no atom heavier than tellurium, r²SCAN's split-off energies were typically 5% under the measured ones (in Carrier and Wei, arXiv:cond-mat/0403409), while its gaps are usually too narrow, and its spin splittings have had only one test against measurement (Sakano et al., arXiv:1205.3005)."}, "notes": ["The bands, and so the gap, were made self-consistent with spin–orbit coupling, with no atom moved.", "The crystal has an inversion, which with time reversal keeps every level twofold, so no band's spins are split.", "The remaining notes are on the crystal's structure and ground state.", "The gap of a halide in r²SCAN+rVV10 is typically 25 to 35% too narrow, by our tests."], "structure": {"cell": {"a": 6.891, "c": 12.517}, "sites": [["Li", "2b", 0, 0, 0], ["Y", "2c", "1/3", "2/3", 0.25], ["Cd", "2d", "2/3", "1/3", 0.25], ["Br", "12i", -0.0019, 0.3358, 0.1229]], "relaxed_in": "r²SCAN+rVV10", "starting_structure": "a calculated one from the Alexandria database"}, "values": {"r²SCAN_gap_without_the_coupling_eV": 3.88, "r²SCAN_gap_with_the_coupling_eV": 3.78, "valence_top_at": "Γ", "conduction_bottom_at": "Γ", "valence_spin_splitting_meV": 0, "valence_spin_splitting_coefficient_α_eV_Å": 0, "conduction_spin_splitting_meV": 0, "conduction_spin_splitting_coefficient_α_eV_Å": 0}, "ground_state": {"method": "r²SCAN+rVV10", "program": "dft", "energy_above_hull_meV_per_atom": 26, "magnetic_order": "none"}, "notes_on_the_results": {"notes": ["Without the coupling, neither edge is a threefold level that lies clear of the other bands, so no split-off energy is given."]}, "run_times": {"this_property": ["r²SCAN single point, 2 runs (18 atoms): 12 s (32 k-points) and 16 s (75 k-points) on 4 vCPUs (Intel Xeon).", "r²SCAN single point with band energies (18 atoms, 32 k-points, bands at 24 k-points): 8 s on 16 vCPUs (Intel Xeon).", "r²SCAN single point with band energies (18 atoms, 32 k-points, bands at 3 k-points): 14 s on 4 vCPUs (Intel Xeon).", "r²SCAN+SOC single point with band energies (18 atoms, 32 k-points, with a search for the band edges over many further k-points): 15 s on 16 vCPUs (Intel Xeon).", "Together these used 8.9 vCPU-minutes."]}}